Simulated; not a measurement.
{"formula": "Ba3Sc2NbO9", "space_group": "P-3m1", "property": "magnetic ground state among collinear orders", "method": {"name": "r²SCAN", "program": "dft", "known_error": "On oxides and halides that come out as metals without a U in our tests, it told rightly whether a magnet has a net moment or is an antiferromagnet in 25 of 44, and gave moments to 32 of 38 that have no magnetic order. Its competing phases and elements may have used any of our builds. Put on one zero, their energies agreed within 0.13 meV per atom in nine of ten, but about one magnetic run in fifty ended in another state."}, "notes": ["The moments are spins alone, and a site's is that within a sphere whose radius is about 0.4 of its atom's shortest bond.", "A label such as O1 counts that element's sites, in the structure's order.", "r²SCAN can give a metal moments that are too large, or that the real one lacks, and can choose the wrong order."], "caution": "Some of these results are doubtful; see the notes after them.", "structure": {"cell": {"a": 5.844, "c": 7.2}, "sites": [["Ba", "1a", 0, 0, 0], ["Ba", "2d", "1/3", "2/3", 0.33], ["Sc", "2d", "1/3", "2/3", 0.8316], ["Nb", "1b", 0, 0, 0.5], ["O", "3e", 0.5, 0, 0], ["O", "6i", 0.1614, 0.8386, 0.6594]], "relaxed_in": "r²SCAN", "starting_structure": "a calculated one from the Alexandria database"}, "values": {"magnetic_order": "ferromagnetic", "kind_of_order_is_decided_in_this_method": false, "net_moment_μB_per_formula_unit": 1.0, "magnetisation_T": 0.055, "site_moments_μB": {"O1": 0.24, "O2": 0.05}, "spin_polarisation_at_fermi_level_percent": -98, "whole_band_gap_of_the_insulating_spin_eV": 3.73, "list_of_orders": [{"order": "parallel spins", "energy_meV_per_magnetic_atom": 0}, {"order": "spins opposed in all of the O1–O1 pairs at 7.20 Å", "energy_meV_per_magnetic_atom": 4.7}, {"order": "no moments", "energy_meV_per_magnetic_atom": 23}]}, "ground_state": {"method": "r²SCAN", "program": "dft", "energy_above_hull_meV_per_atom": 32}, "notes_on_the_results": {"notes": ["By their coarse meshes of k-points, the list's energies can be several meV off.", "The polarisation is averaged over about 0.1 eV, and is negative since it favours the minority spin.", "The magnetic order is undecided, since the lowest states are too close to rank with confidence. One of them has opposed spins and no net moment, and the values are for another.", "This is the lowest state found from seven collinear starts. The list's distances and energies, per magnetic atom, are from rougher runs with fewer k-points, on the structure relaxed from parallel spins. With the full k-points, and relaxed only where that promised a gain, the best other state lies 1.5 meV per magnetic atom higher. The atoms that count as magnetic here are 1/3 of the O.", "The ground state's Fermi level lies about 0.2 eV below a gap of about 3.3 eV, with 1 hole between them for every 15 atoms. It is a half-metal, with its gap in the majority spin. The crystal's carriers and moments are those of holes in its anions' p bands. A functional without exact exchange spreads such holes too far, and so can a hybrid on the same symmetric structure. A real crystal would probably trap them, on single anions or in bonds between two, and not be a magnetic metal."]}}